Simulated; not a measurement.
{"formula": "Cs2Sc2Sb2S", "space_group": "I4/mmm", "property": "band gap", "method": {"name": "HSE06, without phonons or spin–orbit coupling, but for the values that name the coupling", "program": "dft", "known_error": "In our tests HSE06 closed several narrow gaps, of up to 0.3 eV, and an optical one of 0.75 eV. A zero can also be false where the real crystal has a lower symmetry."}, "notes": ["The calculation keeps the crystal's symmetry, so it could miss a gap that needs orbitals or charges to order, or atoms to pair."], "caution": "The crystal's structure or ground state is in some doubt; see the notes after the results.", "structure": {"cell": {"a": 4.943, "c": 19.164}, "sites": [["Cs", "4e", 0, 0, 0.1828], ["Sc", "4c", 0, 0.5, 0], ["Sb", "4e", 0, 0, 0.4011], ["S", "2a", 0, 0, 0]], "relaxed_in": "r²SCAN+rVV10", "starting_structure": "a calculated one from the Alexandria database"}, "values": {"band_gap_eV": 0.0, "band_gap_with_spin_orbit_eV": 0.0}, "ground_state": {"method": "r²SCAN+rVV10", "program": "dft", "energy_above_hull_meV_per_atom": 0, "band_gap_eV": 0.0, "band_gap_with_spin_orbit_eV": 0.0, "magnetic_order": "none"}, "notes_on_the_results": {"notes": ["The valence and conduction bands overlap, by at least 0.34 eV.", "When HSE06 is made self-consistent with spin–orbit coupling, any gap is still under 0.05 eV.", "The remaining notes are on the crystal's structure and ground state.", "The crystal's strongest bonds, judged by their lengths, formed layers before its relaxation, and now form a three-dimensional network."]}, "run_times": {"this_property": ["HSE06 single point with band energies (7 atoms, 64 k-points, bands at 7 k-points): 16 s on 16 vCPUs (AMD EPYC).", "HSE06+SOC single point with band energies (7 atoms, 64 k-points, bands at 3 k-points): 1.9 min on 16 vCPUs (AMD EPYC).", "Together these used 34 vCPU-minutes."]}}